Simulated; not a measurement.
{"formula": "Ba3GeAs", "space_group": "P2_1/m", "property": "Bader charges", "method": {"name": "r²SCAN+rVV10, with Bader's analysis of the density", "program": "our DFT code", "known_error": "In our tests on over 100 crystals, our DFT code's and VASP's mean charges of an element differed by 0.01 e in the median, and by about 0.3 e at most, in perchlorates, where our DFT code's match a calculation with all the electrons."}, "notes": ["Sites are numbered by element in the order of the structure's list, and are given only where an element's atoms differ by 0.05 e or more.", "A Bader charge is not an oxidation state: in a salt it's usually smaller, and in an alloy it also counts how the atoms share the space.", "Our own script averages the atoms' charges, and gives any maximum of the density on a bond between two like atoms of a non-metal or metalloid to those atoms.", "Electrons between the atoms, as in an electride, count as an atom's unless the density has a maximum there."], "caution": "The crystal's structure or ground state is in some doubt; see the notes after the results.", "values": {"mean_charges_e": {"Ba": 1.04, "Ge": -1.25, "As": -1.88}, "charges_of_unlike_sites_e": {"Ba1": 0.75, "Ba2": 1.17, "Ba3": 1.21}, "mean_basin_volumes_Å3": {"Ba": 37.4, "Ge": 38.1, "As": 46.7}}, "structure": {"cell": {"a": 9.122, "b": 4.685, "c": 9.234, "beta": 93.3}, "sites": [["Ba", "2e", 0.0871, 0.25, 0.2119], ["Ba", "2e", 0.347, 0.25, 0.8729], ["Ba", "2e", 0.6814, 0.25, 0.531], ["Ge", "2e", 0.0556, 0.25, 0.5658], ["As", "2e", 0.4478, 0.25, 0.2395]], "relaxed_in": "r²SCAN+rVV10", "starting_structure": "a calculated one from the Alexandria database"}, "ground_state": {"method": "r²SCAN+rVV10", "program": "our DFT code", "energy_above_hull_meV_per_atom": 93, "magnetic_order": "ferromagnetic", "kind_of_order_is_decided_in_this_method": false}, "notes_on_the_results": {"notes": ["The remaining notes are on the crystal's structure and ground state.", "The magnetic order is undecided, since a rougher run with opposed spins, which are slight within the atomic spheres, ended near or below parallel spins and wasn't followed up. DFT often gives a metal weak moments that the real one lacks, so this one's may not be real."]}, "run_times": {"this_property": ["Our DFT code, r²SCAN+rVV10 single point with Bader charges, 2 runs (10 atoms, 224 k-points, spin-polarised): 75 s to 2.6 min each on 16 vCPUs (AMD EPYC)."]}}